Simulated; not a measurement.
{"formula": "MgRh14Cu", "space_group": "P4/mmm", "property": "relaxed structure and formation energy", "method": {"name": "r²SCAN", "program": "dft", "known_error": "On alloys and other crystals with few anions or none in our tests, it missed measured formation enthalpies by 0.05 eV per atom and volumes by 1.5% on average. Its competing phases and elements may have used any of our builds. Put on one zero, their energies agreed within 0.13 meV per atom in nine of ten, but about one magnetic run in fifty ended in another state."}, "notes": ["A learned potential took the relaxation's first steps, and DFT finished it. No distortion of lower symmetry was looked for, except any that an order of spins or orbitals brings, so the crystal may be unstable against one.", "The hull is built from a list of measured and predicted phases of these elements, in the same method. Most of those were relaxed by a learned potential and then loosely by DFT, which in a few left the potential's cell as it was.", "In our tests the cohesive energies of 22 transition metals missed by 0.4 eV per atom on average, and a compound carries its elements' errors in proportion.", "The states at the Fermi level are averaged over about 0.1 eV.", "A label such as Rh1 counts that element's sites, in the structure's order.", "The formation energy is relative to hcp Mg, fcc Rh and fcc Cu.", "Our list of phases has no other structure of this formula, so none was compared."], "caution": "Some of these results are doubtful; see the notes after them.", "values": {"formation_energy_eV_per_atom": -0.03, "energy_above_hull_meV_per_atom": 45, "cohesive_energy_eV_per_atom": 5.14, "band_gap_eV": 0.0, "states_at_fermi_level_per_eV_per_atom": 1.32, "unenhanced_sommerfeld_coefficient_mJ_per_K2_per_mol_of_atoms": 3.12, "density_g_per_cm3": 11.55, "volume_Å3_per_atom": 13.74, "magnetic_order": "ferromagnetic", "kind_of_order_is_decided_in_this_method": false, "net_moment_μB_per_formula_unit": 0.7, "dimensions_of_bonding": 3, "is_polar": false, "nearest_neighbours_Å": {"Rh–Rh": 2.66, "Mg–Rh": 2.69, "Rh–Cu": 2.69}, "neighbours": {"Mg": "12 Rh (4 at 2.69 and 8 at 2.72 Å) [cuboctahedron]", "Rh1, Rh2 and Rh3": "12 Rh at 2.66 to 2.69 Å [cuboctahedron]", "Rh4": "2 Mg at 2.69 Å, 2 Cu at 2.69 Å and 8 Rh at 2.71 Å [cuboctahedron]", "Rh5": "10 Rh at 2.66 to 2.71 Å, 1 Cu at 2.70 Å and 1 Mg at 2.72 Å [cuboctahedron]", "Cu": "12 Rh (4 at 2.69 and 8 at 2.70 Å) [cuboctahedron]"}, "shortest_distances_of_other_pairs_Å": {"Mg–Cu": 3.8}, "lowest_mixture_of_other_formulas": [{"formula": "MgRh7", "space_group": "Fm-3m", "share_of_atoms": 0.5, "formation_energy_eV_per_atom": -0.15, "structure_is_from": "Alexandria"}, {"formula": "Rh", "share_of_atoms": 0.438}, {"formula": "Cu", "share_of_atoms": 0.062}], "energy_above_that_mixture_meV_per_atom": 45}, "structure": {"cell": {"a": 5.371, "c": 7.618}, "sites": [["Mg", "1a", 0, 0, 0], ["Rh", "1b", 0, 0, 0.5], ["Rh", "1d", 0.5, 0.5, 0.5], ["Rh", "2e", 0, 0.5, 0.5], ["Rh", "2f", 0, 0.5, 0], ["Rh", "8r", 0.2519, 0.2519, 0.2533], ["Cu", "1c", 0.5, 0.5, 0]], "relaxed_in": "r²SCAN", "before_relaxation": {"source": "a calculated one from the Alexandria database", "space_group": "P4/mmm", "cell": {"a": 5.434, "c": 7.729}, "sites": [["Mg", "1a", 0, 0, 0], ["Rh", "1b", 0, 0, 0.5], ["Rh", "1d", 0.5, 0.5, 0.5], ["Rh", "2e", 0, 0.5, 0.5], ["Rh", "2f", 0, 0.5, 0], ["Rh", "8r", 0.2516, 0.2516, 0.2535], ["Cu", "1c", 0.5, 0.5, 0]]}}, "notes_on_the_results": {"notes": ["The magnetic order is undecided, since the lowest states are too close to rank with confidence. DFT often gives a metal weak moments that the real one lacks, so this one's may not be real."]}, "run_times": {"relaxation_and_ground_state": ["The learned potential PET-MAD, first guess at the structure, which DFT may not use (16 atoms): 13 s on 4 vCPUs (AMD EPYC).", "r²SCAN single point, 11 runs (16 atoms): from 12 s (150 k-points, light settings) to 60 s (150 k-points, spin-polarised, light settings) on 4 vCPUs (Intel Xeon), summing to 7.0 min.", "r²SCAN single point, 3 runs (16 atoms): from 18 s (150 k-points, spin-polarised, light settings) to 58 s (972 k-points, spin-polarised) on 16 vCPUs (Intel Xeon), summing to 2.2 min.", "r²SCAN relaxation, 4 runs (16 atoms, 4 steps): from 23 s (972 k-points) to 94 s (245 k-points, spin-polarised) on 16 vCPUs (Intel Xeon), summing to 3.6 min.", "r²SCAN single point with band energies (16 atoms, 972 k-points, bands at 100 k-points, spin-polarised): 97 s on 16 vCPUs (Intel Xeon).", "Together these used 2.5 vCPU-hours."]}}